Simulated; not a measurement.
{"formula": "MnCO3", "space_group": "R-3c", "property": "effective masses", "method": {"name": "r²SCAN+U without spin–orbit coupling or phonons, as the bare bands' conductivity masses, averaged over each edge's carriers at 300 K", "program": "The DFT code and BoltzTraP2 26.3.1"}, "notes": ["A carrier's mass is the harmonic mean over directions.", "The distance to the next band is the least at one k-point, among the states within 0.1 eV of the edge.", "The moments are held in their order, which a real crystal may have lost at 300 K. Another order, even of nearly the same energy, can halve or double a heavy mass.", "These masses can depend strongly on the U, and with the same U two codes differed by a quarter in one of our tests. Real carriers in such a crystal may hop as small polarons, which are left out.", "Coordinates of k are in the reciprocal axes of the conventional cell.", "The remaining notes are on the crystal's structure and ground state.", "In our tests on oxides of divalent Mn or Ni, the gap in r²SCAN with a U was mostly too narrow, by up to 1.8 eV.", "r²SCAN+U can choose the wrong magnetic order, or give one to a crystal that really has none."], "caution": "Some of these results are doubtful; see the notes after them.", "values": {"electron_mass_mₑ": 1.5, "electron_masses_by_direction_mₑ": {"in the ab plane": 1.2, "along c": 3.6}, "electron_density_of_states_mass_mₑ": 1.8, "effective_density_of_conduction_states_at_300_K_per_cm3": 5.8e+19, "conduction_bottom_at": "zone-boundary point k = (0, 0, 1.5)", "distance_to_the_next_conduction_band_of_its_spin_eV": 0.22, "hole_mass_mₑ": 3.8, "hole_masses_by_direction_mₑ": {"in the ab plane": 3.0, "along c": 8.3}, "hole_density_of_states_mass_mₑ": 8.3, "effective_density_of_valence_states_at_300_K_per_cm3": 6e+20, "valence_top_at": "zone-boundary point k = (0.5, 0, 0.5)", "distance_to_the_next_valence_band_of_its_spin_eV": 0.08}, "structure": {"cell": {"a": 4.784, "c": 15.609}, "sites": [["Mn", "6b", 0, 0, 0], ["C", "6a", 0, 0, 0.25], ["O", "18e", 0.2688, 0, 0.25]], "relaxed_in": "r²SCAN+U (U = 1.7 eV on Mn)", "starting_structure": "a calculated one from the Materials Project"}, "ground_state": {"method": "r²SCAN+U", "program": "dft", "energy_above_hull_meV_per_atom": 0, "magnetic_order": "antiferromagnetic"}, "notes_on_the_results": {"notes": ["The remaining notes are on the crystal's structure and ground state.", "The crystal's relaxation began in space group Cc with 10 atoms in the primitive cell, and ended within 0.03 Å of the higher symmetry of space group R-3c."], "on_the_method": {"known_error": "We have no test on magnets or on bands as narrow as its holes', whose masses depend strongly on the functional and the U, and whose real carriers often hop as small polarons."}}, "run_times": {"this_property": ["r²SCAN+U single point with band energies, 5 runs (10 atoms, 384 k-points, spin-polarised): from 30 s (bands at 266 k-points) to 37 s (bands at 320 k-points) on 16 vCPUs (Intel Xeon), summing to 2.8 min.", "BoltzTraP2, band interpolation and Boltzmann transport (10 atoms, 8 bands, 775 irreducible k-points): 22 s on 4 vCPUs (AMD EPYC).", "Together these used 46 vCPU-minutes."]}}